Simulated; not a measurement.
{"formula": "TaON", "space_group": "P2_1/c", "property": "Seebeck coefficient against doping and temperature", "of": {"carriers": "holes"}, "method": {"name": "Boltzmann equation at a constant relaxation time, on r²SCAN's bands with spin–orbit coupling", "program": "Our DFT code and BoltzTraP2 26.3.1", "known_error": "In our only tests with gaps over 1 eV in r²SCAN, on three oxides and TiCoSb, whose gaps reach 2.2 eV, it fell short of all 14 measured coefficients, typically by a third."}, "notes": ["BoltzTraP2 interpolated the bands from 389 k-points that symmetry leaves distinct, and misses further points near the edges by about 1 meV.", "Each mass is that of one parabolic band with as many holes and the same conductivity or Seebeck coefficient.", "The values without an axis are for grains of all orientations side by side. In so low a symmetry the axes are the conductivity's principal ones, which are found anew at each doping and temperature.", "While one sign of carrier conducts, the coefficient depends on how the relaxation time changes with energy, and not on its length. The second set of values has scattering in proportion to the density of states, which in doped crystals missed measurements by more, nearly always falling short, and sometimes had the wrong sign.", "Doping only moves the Fermi level in the static crystal's bands, which is crude at 10²¹ per cm³. Phonon drag and polarons are left out, and whether the crystal can be so doped or so heated isn't calculated.", "The remaining notes are on the crystal's structure and ground state.", "The gap in r²SCAN is typically 20 to 30% too narrow, by our tests."], "caution": "Some of these results are doubtful; see the notes after them.", "structure": {"cell": {"a": 4.971, "b": 5.035, "c": 5.186, "beta": 99.63}, "sites": [["Ta", "4e", 0.2069, 0.0453, 0.2839], ["O", "4e", 0.4378, 0.1742, 0.653], ["N", "4e", 0.0558, 0.744, 0.5211]], "relaxed_in": "r²SCAN", "starting_structure": "a measured one from the Crystallography Open Database"}, "values": {"net_doping_per_cm3": [1e+18, 1e+19, 1e+20, 1e+21], "seebeck_coefficient_microvolt_per_K": {"300 K": [664, 466, 274, 128], "600 K": [784, 586, 389, 207], "900 K": [836, 638, 440, 247]}, "seebeck_coefficient_with_scattering_by_density_of_states_microvolt_per_K": {"300 K": [596, 398, 204, 49], "600 K": [700, 502, 306, 134], "900 K": [770, 572, 375, 191]}, "seebeck_coefficient_by_axis_microvolt_per_K": {"best conducting": {"300 K": [651, 453, 259, 109], "600 K": [766, 568, 372, 193], "900 K": [824, 626, 428, 237]}, "second": {"300 K": [642, 444, 250, 202], "600 K": [858, 660, 460, 255], "900 K": [879, 680, 482, 280]}, "third": {"300 K": [804, 606, 409, 94], "600 K": [742, 544, 347, 164], "900 K": [792, 594, 397, 205]}}, "conductivity_over_relaxation_time_1e18_per_ohm_m_s": {"300 K": [0.018, 0.18, 1.8, 15], "600 K": [0.015, 0.15, 1.5, 14], "900 K": [0.013, 0.13, 1.3, 12]}, "conductivity_over_relaxation_time_by_axis_1e18_per_ohm_m_s": {"best conducting": {"300 K": [0.032, 0.32, 3.1, 24], "600 K": [0.023, 0.23, 2.3, 20], "900 K": [0.018, 0.18, 1.8, 17]}, "second": {"300 K": [0.016, 0.16, 1.5, 11], "600 K": [0.011, 0.11, 1.1, 13], "900 K": [0.013, 0.13, 1.3, 13]}, "third": {"300 K": [0.0056, 0.057, 0.62, 11], "600 K": [0.01, 0.1, 0.98, 8.0], "900 K": [0.0071, 0.071, 0.7, 6.2]}}, "fermi_level_below_the_valence_band_top_eV": {"300 K": [-0.14, -0.08, -0.01, 0.08], "600 K": [-0.34, -0.22, -0.1, 0.04], "900 K": [-0.57, -0.39, -0.21, -0.02]}, "conductivity_mass_in_electron_masses": {"300 K": [1.6, 1.6, 1.6, 1.9], "600 K": [1.9, 1.9, 1.9, 2.1], "900 K": [2.2, 2.2, 2.2, 2.3]}, "seebeck_mass_in_electron_masses": {"300 K": [3.8, 3.8, 3.8, 4.9], "600 K": [4.7, 4.7, 4.8, 5.1], "900 K": [4.7, 4.7, 4.7, 4.8]}, "highest_power_factor_over_relaxation_time_1e10_W_per_m_K2_s": {"300 K": 25, "600 K": 58, "900 K": 74}, "doping_at_that_power_factor_per_cm3": {"300 K": 1e+21, "600 K": 1e+21, "900 K": 1e+21}, "seebeck_coefficient_at_that_power_factor_microvolt_per_K": {"300 K": 128, "600 K": 207, "900 K": 247}, "gap_of_these_bands_eV": 2.33}, "ground_state": {"method": "r²SCAN", "program": "our DFT code", "energy_above_hull_meV_per_atom": 0, "magnetic_order": "none"}, "notes_on_the_results": {"notes": ["The bands have a gap of 2.33 eV, against a gap of 2.34 eV without spin–orbit coupling.", "Within 0.3 eV of their top, the valence bands have maxima at Γ (one valley) and at the zone-boundary point k = (0, 0, 0.5) (one valley, shared by 2 bands, 0.07 eV lower). Here k is in the reciprocal axes of the conventional cell. Valleys with a barrier of under 15 meV between them count as one.", "The highest power factor is sought among the dopings of 10¹⁷ to 10²¹ per cm³ that give the coefficient the carriers' own sign, and leave the Fermi level within 0.5 eV of the gap. At 300, 600 and 900 K it is still rising at one of those limits.", "The remaining notes are on the crystal's structure and ground state.", "Only estimates put some other structures of this formula higher, so one may still be lower. They rest partly on a stored DFT result in ABINIT's r²SCAN, shifted by a fit to the scale of our DFT code's r²SCAN, and partly on a structure that a learned potential relaxed, and DFT didn't."]}, "run_times": {"this_property": ["Our DFT code, r²SCAN+SOC single point with band energies, 3 runs (12 atoms, 80 k-points): from 44 s (bands at 47 k-points) to 1.9 min (bands at 295 k-points) on 16 vCPUs (AMD EPYC), summing to 3.5 min.", "BoltzTraP2, band interpolation and Boltzmann transport (12 atoms, 10 bands, 389 irreducible k-points): 6 s on 4 vCPUs (Intel Xeon).", "BoltzTraP2, band interpolation and search for valleys (12 atoms, 10 bands, 389 irreducible k-points): 3 s on 4 vCPUs (Intel Xeon).", "Together these used 56 vCPU-minutes."]}}